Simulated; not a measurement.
{"formula": "RbPuTe2", "space_group": "R-3m", "property": "refractive index and optical absorption", "method": {"name": "r²SCAN+rVV10 by independent particles, moved to HSE06's gap, without excitons, local fields, phonons or spin–orbit coupling", "program": "dft", "known_error": "We have no test on magnets, and in our tests on 54 other crystals with direct gaps over 1.2 eV, it missed the refractive index measured below the gap by 3% on average."}, "notes": ["Spin–orbit coupling, which is left out, splits a partly filled f shell, and may change the gap and this spectrum markedly.", "The onsets share the error of HSE06's gap. We have no test on such magnets, and in our tests on four magnetic dioxides of actinides HSE06 missed the measured gap by 0.3 eV on average.", "Coordinates of k are in the reciprocal axes of the conventional cell.", "The remaining notes are on the crystal's structure and ground state.", "A partly filled 5f shell has several states in r²SCAN, and a calculation can end in one that is up to 0.1 eV per atom above the lowest, with another gap and another ranking of the magnetic orders.", "r²SCAN+rVV10 can choose the wrong magnetic order, or give one to a crystal that really has none."], "caution": "Some of these results are doubtful; see the notes after them.", "structure": {"cell": {"a": 4.621, "c": 25.049}, "sites": [["Rb", "3a", 0, 0, 0], ["Pu", "3b", 0, 0, 0.5], ["Te", "6c", 0, 0, 0.2345]], "relaxed_in": "r²SCAN+rVV10", "starting_structure": "a calculated one from the Alexandria database"}, "values": {"refractive_index_at_long_wavelengths": 2.39, "electronic_permittivity": 5.72, "refractive_index_at_589_nm": 2.75, "refractive_index_at_589_nm_by_polarisation": {"across c": 2.93, "along c": 2.36}, "birefringence_at_long_wavelengths": 0.26, "birefringence_at_589_nm": 0.588, "abbe_number": null, "onset_of_direct_absorption_at_1_per_μm_eV": 2.13, "onset_above_band_gap_eV": 0.76, "onset_of_direct_absorption_at_10_per_μm_eV": 2.36, "direct_absorption_at_589_nm_per_μm": 0.45, "efficiency_of_an_ideal_solar_cell_0.5_μm_thick_by_direct_absorption_percent": 11.9}, "ground_state": {"method": "r²SCAN+rVV10", "program": "dft", "energy_above_hull_meV_per_atom": 0, "magnetic_order": "ferromagnetic", "kind_of_order_is_decided_in_this_method": false}, "notes_on_the_results": {"notes": ["Every transition is moved up by 1.34 eV, which makes the least direct gap 1.98 eV, as in HSE06. The band gap in HSE06 is 1.38 eV, and without phonons nothing is absorbed between the two.", "The transition across r²SCAN+rVV10's least direct gap, at the zone-boundary point k = (0, 0, 1.5), is forbidden or nearly so: its Kane energy 2|p|²/m is under 0.01 eV. The first transition at that point whose mean Kane energy is 1 eV or more lies 1.29 eV higher.", "Some polarisation reaches 1 per μm at 2.11 eV, and at 2.36 eV all of them do, a spread of 0.25 eV. By axis, it is first reached at 2.12 eV across c and 2.36 eV along c.", "Up to 9 eV, the mean ε₂, smoothed by 0.1 eV, has peaks of 2.0 at 2.4 eV, 5.4 at 3.5 eV, 6.8 at 5.4 eV and 7.4 at 7.6 eV.", "Light of 589 nm lies above the direct gap, so the index there is the real part of a complex one, which we haven't tested and which can change fast with the wavelength. The mean index doesn't rise from 656 nm to 486, where it is 2.61 and 2.49, so it has no Abbe number.", "Sunlight (AM1.5G) offers 33.8 mA/cm² above the band gap of 1.38 eV, of which a film 500 nm thick on a mirror, with no reflection at its front, absorbs 12.2 by direct transitions. With only the radiative loss of a perfect absorber with that gap, a film's efficiency would be 11.9%. With so indirect a gap a real film also absorbs with a phonon's help, as silicon does, and could be far more efficient. That is as uncertain as the absorption near the edge.", "The shift exceeds the gap that it corrects, so the strength of the absorption near the edge is uncertain. Where that absorption is strong, the index is uncertain too, even at long wavelengths. In a magnet one shift for all transitions is crude, and those within an ion's own shell, which colour many such crystals, are missing. Its magnetic order, with its orbitals, has less symmetry than the given structure, and so adds to any difference between polarisations. Domains, or warmth, would average that part out. With Pu, spin–orbit coupling could lower the edge by anything from almost nothing to about 1.2 eV, and no value from this spectrum is corrected for that. If p, d or f levels of Pu and Te form a band edge, spin–orbit coupling mixes them, which can brighten a weak or forbidden transition, though not one that parity forbids, and can shrink the spread between polarisations. r²SCAN+rVV10 misplaces the f levels of Pu, so the transitions from or to them are unreliable.", "The order of its spins splits polarisations that the given structure makes alike, so the spread of the onsets is unsure, and the birefringence may owe something to that order.", "The remaining notes are on the crystal's structure and ground state.", "The ground state's moments on plutonium are the spins alone, without the orbital moments that spin–orbit coupling brings. The real moments on plutonium, and their order, may be quite different, or they may vanish.", "The magnetic order is undecided, since the lowest states are too close to rank with confidence.", "A distortion to a lower symmetry strains the crystal by up to 1.1%, which is averaged out in the structure that is given.", "In r²SCAN+rVV10, a gap as narrow as this crystal's is often half the real one, or less."]}, "run_times": {"this_property": ["HSE06 single point with band energies, 2 runs (4 atoms, 50 k-points, bands at 6 k-points, spin-polarised): 1.8 to 7.8 min each on 16 vCPUs (AMD EPYC).", "PBEsol+U single point, 2 runs (4 atoms, 24 k-points, spin-polarised): 5 to 19 s each on 4 vCPUs.", "PBEsol+U search for the lowest filling of the orbitals (4 atoms, 24 k-points, spin-polarised, light settings): 36 s on 4 vCPUs (AMD EPYC).", "r²SCAN+rVV10 single point with independent-particle optics, 2 runs (4 atoms, 256 k-points, spin-polarised): 2.4 min (1 k-point for the optics, 20 empty bands) and 13 min (39 empty bands, k·p interpolation between the k-points) on 4 vCPUs (Intel Xeon).", "Together these used 3.6 vCPU-hours."]}}